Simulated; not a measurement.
{"formula": "KCdSb", "space_group": "P4/nmm", "property": "refractive index and optical absorption", "method": {"name": "r²SCAN+rVV10 by independent particles, moved to HSE06's gap, without excitons, local fields, phonons or spin–orbit coupling", "program": "dft"}, "notes": ["The remaining notes are on the crystal's structure and ground state.", "A real form can lie above another if it is made at high pressure or temperature. DFT can also misrank two forms, as r²SCAN puts rutile above anatase, and hcp Co above bcc."], "caution": "Some of these results are doubtful; see the notes after them.", "structure": {"origin_choice": 2, "cell": {"a": 4.786, "c": 8.218}, "sites": [["K", "2c", 0.25, 0.25, 0.3431], ["Cd", "2a", 0.75, 0.25, 0], ["Sb", "2c", 0.25, 0.25, 0.7877]], "relaxed_in": "r²SCAN+rVV10", "starting_structure": "a calculated one from the Materials Project"}, "values": {"refractive_index_at_589_nm": null, "onset_of_direct_absorption_at_1_per_μm_eV": null}, "ground_state": {"method": "r²SCAN+rVV10", "program": "dft", "energy_above_hull_meV_per_atom": 6, "magnetic_order": "none"}, "notes_on_the_results": {"notes": ["The unshifted direct gap is under 0.15 eV. The dipoles grow as one over that gap, and a shift doesn't shrink them, so the absorption near the edge can be far too high. So none of the figures in these notes is given as a value.", "Optical spectrum by independent particles, in the DFT code with r²SCAN+rVV10, without excitons, local fields, phonons or spin–orbit coupling. Every transition is moved up by 0.30 eV, which makes the least direct gap 0.37 eV, as in HSE06. That is also its band gap.", "The transition across r²SCAN+rVV10's least direct gap, at Γ, is forbidden or nearly so: its Kane energy 2|p|²/m is under 0.01 eV. The first one at that point whose mean Kane energy is 1 eV or more lies 0.92 eV higher.", "Averaged over polarisations, absorption reaches 1 per μm (10⁴ cm⁻¹) at 1.35 eV, which is 0.98 eV above the band gap of 0.37 eV, and 10 per μm at 2.21 eV. At 589 nm (2.10 eV) it is 7.1 per μm. Direct absorption that is under 1 per μm, but can still matter in a thick piece, begins at the least direct gap of 0.37 eV.", "Some polarisation reaches 1 per μm at 1.32 eV, and at 1.85 eV all of them do, a spread of 0.53 eV. By axis, it is first reached at 1.32 eV across c and 1.85 eV along c.", "Up to 7 eV, the mean ε₂ has peaks of 18 at 2.9 eV and 17 at 3.9 eV.", "With the ions held, the mean permittivity is 9.75 in the static limit, for a long-wave index of 3.12 and a birefringence of 0.295. At 589 nm the mean refractive index is 3.99 (4.16 across c and 3.62 along c), with a birefringence of 0.541. That photon's energy lies above the direct gap, so the index there is the real part of a complex one, and can change fast with the wavelength. The mean index rises by 0.5884 from 656 to 486 nm, for an Abbe number of 5.1, which doesn't count, since the crystal absorbs at or near those wavelengths.", "Sunlight (AM1.5G) offers 67.3 mA/cm² above the band gap of 0.37 eV, of which a film 500 nm thick on a mirror, with no reflection at its front, absorbs 34.5. With only the radiative loss of a perfect absorber with that gap, the film's efficiency would be 3.8%.", "The shift exceeds the gap that it corrects, so the strength of the absorption near the edge is uncertain. If p, d or f levels of Sb form a band edge, spin–orbit coupling mixes them, which can brighten a weak or forbidden transition, though not one that parity forbids, and can shrink the spread between polarisations.", "The remaining notes are on the crystal's structure and ground state.", "The crystal lies 6 meV per atom above another structure of this formula, one built by analogy with a form of NaCdSb, in space group Pnma.", "In r²SCAN+rVV10, a gap as narrow as this crystal's is often half the real one, or less."], "on_the_method": {"known_error": "Our tests don't cover a spectrum that fails its checks."}}, "run_times": {"this_property": ["HSE06 single point with band energies, 6 runs (6 atoms, 72 k-points): from 16 s (bands at 3 k-points) to 60 s (bands at 4 k-points) on 16 vCPUs (AMD EPYC), summing to 2.5 min.", "r²SCAN+rVV10 single point with independent-particle optics, 2 runs (6 atoms, 384 k-points): 21 s (1 k-point for the optics, 9 empty bands) and 2.4 min (34 empty bands) on 4 vCPUs (AMD EPYC).", "Together these used 51 vCPU-minutes."]}}